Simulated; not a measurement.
{"formula": "C16H12N2NiO5", "space_group": "P-1", "property": "band gap and magnetic moments under pressure", "method": {"name": "r²SCAN+rVV10, from cells of slightly less and more volume with the shape and atoms relaxed, at 0 K", "program": "dft", "known_error": "In our tests of r²SCAN on nine mostly stiff crystals without moments, the gap's dE/d ln V was on average 1.0 eV from the measured one and its dE/dP 7 meV per GPa, though a soft crystal's error per GPa can be many times that, and those tests say nothing of a magnet's slopes."}, "notes": ["Its molecules, chains or layers are only weakly bound to one another, so the modulus, and any slope per GPa, is rough.", "The remaining notes are on the crystal's structure and ground state.", "Without a U, the gap in r²SCAN+rVV10 of a compound with moments on an open d shell can be several times too narrow.", "r²SCAN+rVV10 can choose the wrong magnetic order, or give one to a crystal that really has none."], "caution": "The crystal's structure or ground state is in some doubt; see the notes after the results.", "structure": {"cell": {"a": 7.72, "b": 9.632, "c": 11.163, "alpha": 69.11, "beta": 70.83, "gamma": 91.36}, "sites": [["N", "2i", 0.0239, 0.184, 0.0713], ["N", "2i", 0.1465, 0.9531, 0.6577], ["H", "2i", 0.0155, 0.5672, 0.7372], ["H", "2i", 0.0404, 0.3363, 0.449], ["H", "2i", 0.0632, 0.3606, 0.8894], ["H", "2i", 0.1148, 0.4463, 0.1123], ["H", "2i", 0.1961, 0.6665, 0.3321], ["H", "2i", 0.281, 0.208, 0.3345], ["H", "2i", 0.3073, 0.2644, 0.7473], ["H", "2i", 0.3396, 0.9611, 0.4773], ["H", "2i", 0.3602, 0.7975, 0.0807], ["H", "2i", 0.4017, 0.0174, 0.8607], ["H", "2i", 0.3748, 0.3704, 0.5051], ["H", "2i", 0.3796, 0.3512, 0.0349], ["Ni", "2i", 0.1638, 0.7502, 0.7892], ["C", "2i", 0.0268, 0.8389, 0.3505], ["C", "2i", 0.0168, 0.0216, 0.7206], ["C", "2i", 0.0761, 0.0528, 0.1342], ["C", "2i", 0.0707, 0.2291, 0.5069], ["C", "2i", 0.1071, 0.2558, 0.9366], ["C", "2i", 0.1653, 0.7745, 0.2757], ["C", "2i", 0.2131, 0.9875, 0.0626], ["C", "2i", 0.2024, 0.1585, 0.4438], ["C", "2i", 0.2369, 0.0201, 0.5231], ["C", "2i", 0.255, 0.8462, 0.1375], ["C", "2i", 0.2461, 0.2005, 0.857], ["C", "2i", 0.2986, 0.0658, 0.9195], ["C", "2i", 0.3231, 0.5906, 0.6053], ["C", "2i", 0.37, 0.647, 0.9136], ["C", "2i", 0.4977, 0.5572, 0.5206], ["C", "2i", 0.4941, 0.4252, 0.0276], ["O", "2i", 0.0568, 0.3757, 0.2085], ["O", "2i", 0.1709, 0.51, 0.6386], ["O", "2i", 0.2179, 0.5683, 0.9378], ["O", "2i", 0.345, 0.7012, 0.6386], ["O", "2i", 0.4064, 0.7849, 0.8375]], "relaxed_in": "r²SCAN+rVV10", "starting_structure": "a measured one from the Crystallography Open Database"}, "values": {"gap_slope_with_pressure_meV_per_GPa": -105, "gap_slope_with_log_volume_eV": 1.25, "least_direct_gap_slope_with_log_volume_eV": 1.24, "log_moment_slope_with_log_volume": 0.01, "hydrostatic_bulk_modulus_GPa": 11.9}, "ground_state": {"method": "r²SCAN+rVV10", "program": "dft", "energy_above_hull_meV_per_atom": 184, "band_gap_eV": 2.03, "magnetic_order": "antiferromagnetic", "kind_of_order_is_decided_in_this_method": false}, "notes_on_the_results": {"notes": ["With 2% less and more volume (steps of 0.02 in ln V), and the shape and atoms relaxed, in the same magnetic order, the pressure changes by +0.26 and −0.22 GPa, which is a bulk modulus of 11.9 GPa. Each 1% of volume changes a by 0.35%, b by 0.43% and c by 0.37%, and the angles too.", "The r²SCAN+rVV10 gap changes by −26 meV when squeezed and by +24 meV when stretched, so dE/d ln V is 1.25 eV and dE/dP is −105.1 meV per GPa.", "The gap stays direct, so the least direct gap has nearly the same slope.", "The integral of the spin density's size, which is 0.06 μB per atom, changes by −0.01% when squeezed and by +0.03% when stretched, so d ln m/d ln V is 0.01.", "The remaining notes are on the crystal's structure and ground state.", "Its volume ends 6% smaller than in the measured structure from which it began. The calculation leaves out thermal and zero-point expansion.", "The magnetic order is undecided, since the lowest states are too close to rank with confidence.", "The gap depends on the order: in r²SCAN+rVV10 and on the same k-points, another state, with a net moment of 2.0 μB per formula unit, has a gap that is 0.08 eV narrower."]}, "run_times": {"this_property": ["r²SCAN+rVV10 relaxation in a fixed cell, 9 runs (72 atoms, 64 k-points, spin-polarised): from 2.2 min (1 step) to 8.7 min (9 steps) on 16 vCPUs (AMD EPYC), summing to 58 min.", "r²SCAN+rVV10 single point with band energies, 3 runs (72 atoms, 64 k-points, bands at 64 k-points, spin-polarised): 2.1 to 2.6 min each on 16 vCPUs (AMD EPYC), summing to 6.9 min.", "Together these used 17 vCPU-hours."]}}